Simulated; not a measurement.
{"formula": "NaTlBaO3", "space_group": "C2/c", "property": "band gap", "method": {"name": "HSE06, without phonons or spin–orbit coupling, but for the values that name the coupling", "program": "dft", "known_error": "In our tests on 150 semiconductors to which it gave 1 to 4 eV, HSE06 missed the measured gap by 0.3 eV on average, and was up to about 1 eV too narrow in ionic ones."}, "notes": ["The change that spin–orbit coupling makes to the gap is from HSE06 made self-consistent with it.", "Coordinates of k are in the reciprocal axes of the conventional cell."], "values": {"band_gap_eV": 2.41, "gap_type": "direct", "valence_top_at": "Γ", "conduction_bottom_at": "Γ", "least_direct_gap_eV": 2.41, "band_gap_with_spin_orbit_eV": 2.4, "least_direct_gap_with_spin_orbit_eV": 2.4}, "structure": {"cell": {"a": 5.832, "b": 11.753, "c": 5.885, "beta": 104.46}, "sites": [["Na", "4e", 0, 0.0616, 0.25], ["Tl", "4e", 0, 0.4391, 0.25], ["Ba", "4e", 0, 0.7536, 0.25], ["O", "4e", 0, 0.2566, 0.25], ["O", "8f", 0.2345, 0.4373, 0.99]], "relaxed_in": "r²SCAN", "starting_structure": "a calculated one from the Alexandria database"}, "ground_state": {"method": "r²SCAN", "program": "dft", "energy_above_hull_meV_per_atom": 0, "band_gap_eV": 1.58, "band_gap_with_spin_orbit_eV": 1.57, "magnetic_order": "none"}, "notes_on_the_results": {"notes": ["The valence bands are as high at a point near k = (0.11, 0, 0), to within 0.01 eV."]}, "run_times": {"this_property": ["HSE06 single point with band energies, 2 runs (12 atoms): 9 s (3×3×3 k-mesh, bands at 1 k-point) and 15 s (60 k-points, bands at 6 k-points) on 16 vCPUs.", "HSE06+SOC single point with band energies (12 atoms, 3×3×3 k-mesh, bands at 1 k-point): 64 s on 16 vCPUs (Intel Xeon).", "Together these used 23 vCPU-minutes."]}}